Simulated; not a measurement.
{"formula": "La2MgAl2", "space_group": "P4/mbm", "property": "magnetic ground state among collinear orders", "method": {"name": "r²SCAN", "program": "dft", "known_error": "On metals with no moment on V to Ni or in an f shell in our tests, it told rightly whether a magnet has a net moment or is an antiferromagnet in 4 of 7, gave moments to 7 of 18 that have no magnetic order, and made weak magnets' moments several times too large. Its competing phases and elements may have used any of our builds. Put on one zero, their energies agreed within 0.13 meV per atom in nine of ten, but about one magnetic run in fifty ended in another state."}, "notes": ["The moments are spins alone, and a site's is that within a sphere whose radius is about 0.4 of its atom's shortest bond."], "caution": "Some of these results are doubtful; see the notes after them.", "structure": {"cell": {"a": 7.671, "c": 4.818}, "sites": [["La", "4g", 0.1679, 0.6679, 0], ["Mg", "2b", 0, 0, 0.5], ["Al", "4h", 0.3738, 0.8738, 0.5]], "relaxed_in": "r²SCAN", "starting_structure": "a calculated one from the Alexandria database"}, "values": {"magnetic_order": "ferromagnetic", "kind_of_order_is_decided_in_this_method": true, "net_moment_μB_per_formula_unit": 0.92, "magnetisation_T": 0.076, "site_moments_μB": {"La": 0.11, "Mg": 0.04}, "spin_polarisation_at_fermi_level_percent": -2, "list_of_orders": [{"order": "parallel spins", "energy_meV_per_magnetic_atom": 0}, {"order": "no moments", "energy_meV_per_magnetic_atom": 16.4}]}, "ground_state": {"method": "r²SCAN", "program": "dft", "energy_above_hull_meV_per_atom": 77}, "notes_on_the_results": {"notes": ["By their coarse meshes of k-points, the list's energies can be several meV off.", "The polarisation is averaged over about 0.1 eV, and is negative since it favours the minority spin.", "DFT often gives a metal weak moments that the real one lacks, so this one's may not be real.", "This is the lowest state found from seven collinear starts. The list's distances and energies, per La, are from rougher runs with fewer k-points, on the structure relaxed from parallel spins. With the two compared states relaxed and with the full k-points, the best other state lies 7.9 meV per La higher. Most of the moment lies outside the spheres of the atoms that count as magnetic, so these energies aren't couplings between those atoms' spins."]}}